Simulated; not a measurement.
{"formula": "AuGeTeO6", "space_group": "C2/c", "property": "electric field gradients and quadrupole couplings", "method": {"name": "r²SCAN", "program": "dft", "known_error": "These runs use the DFT code's usual PAW data, as the ground state did."}, "notes": ["The gradients are for atoms at rest. Vzz is the tensor's principal value of largest size. A coupling is the size of eQVzz/h, for the isotope's tabulated quadrupole moment Q (Stone, IAEA, INDC(NDS)-0833, 2021). A site's number counts its element's sites in the structure's order.", "Spin–orbit coupling is left out, which can move the gradients at and beside Au and Te. In our tests it moved some heavy elements' by next to nothing, and Bi's in Bi₂Se₃ by over half.", "The gradients are those of the magnetic state, whose order, uneven filling of the orbitals or slight distortion can give a site a gradient or an asymmetry that the structure's symmetry forbids. Where it makes a site's atoms differ, the largest is given. An NQR line leaves out the hyperfine field of that order, which would split it.", "The remaining notes are on the crystal's structure and ground state.", "r²SCAN can choose the wrong magnetic order, or give one to a crystal that really has none."], "caution": "Some of these results are doubtful; see the notes after them.", "structure": {"cell": {"a": 5.017, "b": 8.961, "c": 9.847, "beta": 92.8}, "sites": [["Au", "4a", 0, 0, 0], ["Ge", "4e", 0, 0.2886, 0.25], ["Te", "4e", 0, 0.6208, 0.25], ["O", "8f", 0.1426, 0.4538, 0.3558], ["O", "8f", 0.1904, 0.1426, 0.3625], ["O", "8f", 0.2044, 0.2357, 0.8528]], "relaxed_in": "r²SCAN", "starting_structure": "a calculated one from the Alexandria database"}, "values": {"sites": {"Au": {"Vzz_1e21_V_per_m2": 12.3, "asymmetry": 0.96, "Vzz_axis": "at 81° to its shortest bond (to O)", "isotope": "197Au", "quadrupole_coupling_size_MHz": 163, "highest_NQR_line_MHz": 93.5}, "Ge": {"Vzz_1e21_V_per_m2": -7.74, "asymmetry": 0.41, "isotope": "73Ge", "quadrupole_coupling_size_MHz": 36.7, "highest_NQR_line_MHz": 6.03}, "Te": {"Vzz_1e21_V_per_m2": 10.1, "asymmetry": 0.14}, "O1": {"Vzz_1e21_V_per_m2": -13.0, "asymmetry": 0.31, "isotope": "17O", "quadrupole_coupling_size_MHz": 8.02, "highest_NQR_line_MHz": 2.36}, "O2": {"Vzz_1e21_V_per_m2": -12.7, "asymmetry": 0.51, "isotope": "17O", "quadrupole_coupling_size_MHz": 7.88, "highest_NQR_line_MHz": 2.26}, "O3": {"Vzz_1e21_V_per_m2": 11.2, "asymmetry": 0.99, "isotope": "17O", "quadrupole_coupling_size_MHz": 6.92, "highest_NQR_line_MHz": 1.83}}}, "ground_state": {"method": "r²SCAN", "program": "dft", "energy_above_hull_meV_per_atom": 72, "magnetic_order": "antiferromagnetic"}, "notes_on_the_results": {"notes": ["By Löwdin's projections in the DFT code, Au's d orbitals hold 9.30 electrons, and dxy + dx²−y² − (dxz + dyz)/2 − dz² is +0.15, with z along the axis of Vzz. These counts move charge from anions to cations, so they compare only between sites with like neighbours, and to about 0.03 electron. A positive imbalance makes Vzz more positive, but uneven p orbitals, which aren't counted, often outweigh it.", "The gradient at Au is less sure than the known error says. Those of linear gold(I) were 11 to 38% too small, and those of square-planar gold(III) up to 1.9 mm/s off, most of all where the measured one is near zero.", "Where the asymmetry is near 1, Vzz's sign and axis say little.", "The remaining notes are on the crystal's structure and ground state.", "The crystal's relaxation began in space group P-31c with 18 atoms in the primitive cell, and didn't keep that symmetry.", "Against the structure on which the magnetic orders were first compared, the lowest one's relaxation strains the crystal by up to 3.0% and shifts atoms by up to 0.46 Å.", "Without a U, the gap in r²SCAN of a compound with moments on an open d shell can be several times too narrow."]}, "run_times": {"this_property": ["r²SCAN single point with electric field gradients (36 atoms, 384 k-points, spin-polarised): 6.4 min on 16 vCPUs (Intel Xeon).", "r²SCAN single point (36 atoms, 384 k-points, spin-polarised): 4.3 min on 16 vCPUs (AMD EPYC).", "Together these used 2.9 vCPU-hours."]}}